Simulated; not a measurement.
{"material": "amorphous Zr₀.₈Si₀.₂O₁.₇₁N₀.₁₉ on GaN", "family": "amorphous insulators on GaN and silicon carbide", "design": {"channel": "GaN", "host": "Zr", "guest": "Si", "share": 0.2, "nitrogen": 0.1}, "what": "one periodic stack of amorphous Zr₀.₈Si₀.₂O₁.₇₁N₀.₁₉ and GaN(0001), with two interfaces", "formula": "Ga120Zr30H18N128O73Si8", "method": "Quenched from the melt with the learned potential PET-MAD, and partly relaxed in r²SCAN with the channel's inner planes held. The barriers use this stack's line-up, HSE06 edges for the channel, and dielectric-dependent PBE0 edges for the vibrating glass. The channel is two mirrored halves, whose backs are capped with hydrogen and face each other across a gap.", "check_against_measurements": {"summary": "Barriers for holes were compared with 18 photoemission values from three groups, mostly of simple oxides on GaN. A change of insulator within one group's values was 0.63 eV off, against 1.03 eV for predicting no change, but among the metal oxides alone it was hardly better than predicting no change. Barriers for electrons failed the same check (1.6 eV off, no better than no change), and oxynitrides, the interface's own dipole and the other properties are unchecked.", "properties": {"barrier for holes": {"bar": "missed, with an error in a change of 0.63 eV, where 0.5 was allowed and predicting no change gives 1.03", "least_change_taken_as_resolved": "0.65 eV"}}, "failed": {"barrier for electrons": "an error in a change of 1.63 eV, against a bar of 0.50 and 1.60 for predicting no change"}}, "caveats": ["The hybrid's gaps of these glasses can miss those of real films by about 2 eV either way. Silica's is 9.9 eV against a measured 8.9 (Afanas'ev and Stesmans, 2000), and MgO's barriers on GaN are 2.3 eV for holes and 0.1 for electrons, against a measured 1.2 and 2.8 (Supardan and colleagues, 2019)."], "caution": "Some of these results are doubtful; see the notes after them.", "against_photoemission": "This very pair wasn't compared. In the check's ZrO₂ on GaN, the insulator's conduction edge over the channel's valence edge is 0.32 eV below one group's measured value, and the barrier for holes is 0.75 eV above one group's measured value. Nitrogen moves the valence edge, and this design may miss by another amount.", "quench_ps": 13.8, "barriers_ev": {"electrons": 1.845, "holes": 0.186}, "r2scan_gap_at_one_k_point_ev": 1.625, "largest_force_left_ev_angstrom": 0.1, "structure_from_learned_potential": {"lattice_angstrom": [[9.567, 5.524, 0.0], [-9.567, 5.524, 0.0], [0.0, 0.0, 45.361]], "sites_fractional": [["Ga", 0.9995, 0.5025, 0.6185], ["Ga", 0.1676, 0.8379, 0.6186], ["Ga", 0.0011, 0.0029, 0.6197], ["Ga", 0.1672, 0.3379, 0.6181], ["Ga", 0.3348, 0.6697, 0.6155], ["Ga", 0.3315, 0.1673, 0.6173], ["Ga", 0.5004, 0.5041, 0.6188], ["Ga", 0.6664, 0.8334, 0.6182], ["Ga", 0.4989, 1.0, 0.6188], ["Ga", 0.67, 0.3375, 0.617], ["Ga", 0.8357, 0.6749, 0.6211], ["Ga", 0.8328, 0.1676, 0.619], ["N", 0.1659, 0.6686, 0.6048], ["N", 0.3355, 0.0024, 0.604], ["N", 0.1652, 0.1698, 0.6046], ["N", 0.3336, 0.5022, 0.6039], ["N", 0.5012, 0.8356, 0.6033], ["N", 0.501, 0.3355, 0.6045], ["N", 0.6678, 0.6684, 0.6047], ["N", 0.8335, 0.0014, 0.6054], ["N", 0.6659, 0.1672, 0.6049], ["N", 0.836, 0.5077, 0.6052], ["N", 0.0015, 0.8383, 0.6047], ["N", 0.9986, 0.3354, 0.6044], ["Ga", 0.1661, 0.667, 0.5612], ["Ga", 0.3338, 0.0001, 0.5612], ["Ga", 0.166, 0.1666, 0.5614], ["Ga", 0.3336, 0.4998, 0.561], ["Ga", 0.5008, 0.8341, 0.5607], ["Ga", 0.5, 0.3336, 0.5614], ["Ga", 0.6672, 0.6668, 0.5617], ["Ga", 0.8337, 0.0002, 0.5618], ["Ga", 0.6664, 0.1662, 0.5615], ["Ga", 0.8341, 0.502, 0.5616], ["Ga", 0.9998, 0.8339, 0.5618], ["Ga", 0.9997, 0.3335, 0.5614], ["N", 0.0, 0.5, 0.5472], ["N", 0.1667, 0.8333, 0.5472], ["N", 0.0, 0.0, 0.5472], ["N", 0.1667, 0.3333, 0.5472], ["N", 0.3333, 0.6667, 0.5472], ["N", 0.3333, 0.1667, 0.5472], ["N", 0.5, 0.5, 0.5472], ["N", 0.6667, 0.8333, 0.5472], ["N", 0.5, 0.0, 0.5472], ["N", 0.6667, 0.3333, 0.5472], ["N", 0.8333, 0.6667, 0.5472], ["N", 0.8333, 0.1667, 0.5472], ["Ga", 0.0, 0.5, 0.504], ["Ga", 0.1667, 0.8333, 0.504], ["Ga", 0.0, 0.0, 0.504], ["Ga", 0.1667, 0.3333, 0.504], ["Ga", 0.3333, 0.6667, 0.504], ["Ga", 0.3333, 0.1667, 0.504], ["Ga", 0.5, 0.5, 0.504], ["Ga", 0.6667, 0.8333, 0.504], ["Ga", 0.5, 0.0, 0.504], ["Ga", 0.6667, 0.3333, 0.504], ["Ga", 0.8333, 0.6667, 0.504], ["Ga", 0.8333, 0.1667, 0.504], ["N", 0.1667, 0.6667, 0.4899], ["N", 0.3333, 1.0, 0.4899], ["N", 0.1667, 0.1667, 0.4899], ["N", 0.3333, 0.5, 0.4899], ["N", 0.5, 0.8333, 0.4899], ["N", 0.5, 0.3333, 0.4899], ["N", 0.6667, 0.6667, 0.4899], ["N", 0.8333, 1.0, 0.4899], ["N", 0.6667, 0.1667, 0.4899], ["N", 0.8333, 0.5, 0.4899], ["N", 0.0, 0.8333, 0.4899], ["N", 1.0, 0.3333, 0.4899], ["Ga", 0.1667, 0.6667, 0.4468], ["Ga", 0.3333, 1.0, 0.4468], ["Ga", 0.1667, 0.1667, 0.4468], ["Ga", 0.3333, 0.5, 0.4468], ["Ga", 0.5, 0.8333, 0.4468], ["Ga", 0.5, 0.3333, 0.4468], ["Ga", 0.6667, 0.6667, 0.4468], ["Ga", 0.8333, 1.0, 0.4468], ["Ga", 0.6667, 0.1667, 0.4468], ["Ga", 0.8333, 0.5, 0.4468], ["Ga", 0.0, 0.8333, 0.4468], ["Ga", 1.0, 0.3333, 0.4468], ["N", 0.0, 0.5, 0.4327], ["N", 0.1667, 0.8333, 0.4327], ["N", 0.0, 0.0, 0.4327], ["N", 0.1667, 0.3333, 0.4327], ["N", 0.3333, 0.6667, 0.4327], ["N", 0.3333, 0.1667, 0.4327], ["N", 0.5, 0.5, 0.4327], ["N", 0.6667, 0.8333, 0.4327], ["N", 0.5, 0.0, 0.4327], ["N", 0.6667, 0.3333, 0.4327], ["N", 0.8333, 0.6667, 0.4327], ["N", 0.8333, 0.1667, 0.4327], ["Ga", 0.0, 0.5, 0.3895], ["Ga", 0.1667, 0.8333, 0.3895], ["Ga", 0.0, 0.0, 0.3895], ["Ga", 0.1667, 0.3333, 0.3895], ["Ga", 0.3333, 0.6667, 0.3895], ["Ga", 0.3333, 0.1667, 0.3895], ["Ga", 0.5, 0.5, 0.3895], ["Ga", 0.6667, 0.8333, 0.3895], ["Ga", 0.5, 0.0, 0.3895], ["Ga", 0.6667, 0.3333, 0.3895], ["Ga", 0.8333, 0.6667, 0.3895], ["Ga", 0.8333, 0.1667, 0.3895], ["N", 0.1667, 0.6667, 0.3754], ["N", 0.3333, 1.0, 0.3754], ["N", 0.1667, 0.1667, 0.3754], ["N", 0.3333, 0.5, 0.3754], ["N", 0.5, 0.8333, 0.3754], ["N", 0.5, 0.3333, 0.3754], ["N", 0.6667, 0.6667, 0.3754], ["N", 0.8333, 1.0, 0.3754], ["N", 0.6667, 0.1667, 0.3754], ["N", 0.8333, 0.5, 0.3754], ["N", 0.0, 0.8333, 0.3754], ["N", 1.0, 0.3333, 0.3754], ["H", 0.3333, 1.0, 0.3529], ["H", 0.1667, 0.1667, 0.3529], ["H", 0.3333, 0.5, 0.3529], ["H", 0.5, 0.8333, 0.3529], ["H", 0.6667, 0.6667, 0.3529], ["H", 0.6667, 0.1667, 0.3529], ["H", 0.8333, 0.5, 0.3529], ["H", 0.0, 0.8333, 0.3529], ["H", 1.0, 0.3333, 0.3529], ["Ga", 0.0067, 0.5046, 0.9949], ["Ga", 0.1674, 0.831, 0.0025], ["Ga", 0.001, 0.0006, 0.9995], ["Ga", 0.1615, 0.3299, 0.0012], ["Ga", 0.3376, 0.6674, 0.0006], ["Ga", 0.3304, 0.1623, 0.0013], ["Ga", 0.5072, 0.5028, 0.9999], ["Ga", 0.6728, 0.845, 0.9951], ["Ga", 0.4973, 0.9975, 0.0017], ["Ga", 0.6692, 0.3338, 0.0069], ["Ga", 0.8318, 0.6681, 0.9959], ["Ga", 0.8345, 0.1726, 0.9991], ["N", 0.1674, 0.6646, 0.0146], ["N", 0.3326, 0.9976, 0.016], ["N", 0.1666, 0.1661, 0.0146], ["N", 0.3362, 0.4969, 0.0136], ["N", 0.5052, 0.8352, 0.0136], ["N", 0.5003, 0.3323, 0.014], ["N", 0.67, 0.6749, 0.0121], ["N", 0.8355, 0.0063, 0.0132], ["N", 0.6646, 0.1647, 0.0147], ["N", 0.8372, 0.5029, 0.0118], ["N", 0.9983, 0.8297, 0.013], ["N", 0.9984, 0.3383, 0.0138], ["Ga", 0.1664, 0.6655, 0.0572], ["Ga", 0.3332, 0.9993, 0.0583], ["Ga", 0.1659, 0.1663, 0.0574], ["Ga", 0.3336, 0.4996, 0.057], ["Ga", 0.5016, 0.833, 0.0568], ["Ga", 0.4986, 0.3334, 0.058], ["Ga", 0.6679, 0.6693, 0.0559], ["Ga", 0.833, 0.0003, 0.0564], ["Ga", 0.6668, 0.1649, 0.0582], ["Ga", 0.8371, 0.5033, 0.0567], ["Ga", 0.9993, 0.8327, 0.0567], ["Ga", 0.9995, 0.3346, 0.0568], ["N", 0.0, 0.5, 0.0714], ["N", 0.1667, 0.8333, 0.0714], ["N", 0.0, 0.0, 0.0714], ["N", 0.1667, 0.3333, 0.0714], ["N", 0.3333, 0.6667, 0.0714], ["N", 0.3333, 0.1667, 0.0714], ["N", 0.5, 0.5, 0.0714], ["N", 0.6667, 0.8333, 0.0714], ["N", 0.5, 0.0, 0.0714], ["N", 0.6667, 0.3333, 0.0714], ["N", 0.8333, 0.6667, 0.0714], ["N", 0.8333, 0.1667, 0.0714], ["Ga", 0.0, 0.5, 0.1145], ["Ga", 0.1667, 0.8333, 0.1145], ["Ga", 0.0, 0.0, 0.1145], ["Ga", 0.1667, 0.3333, 0.1145], ["Ga", 0.3333, 0.6667, 0.1145], ["Ga", 0.3333, 0.1667, 0.1145], ["Ga", 0.5, 0.5, 0.1145], ["Ga", 0.6667, 0.8333, 0.1145], ["Ga", 0.5, 0.0, 0.1145], ["Ga", 0.6667, 0.3333, 0.1145], ["Ga", 0.8333, 0.6667, 0.1145], ["Ga", 0.8333, 0.1667, 0.1145], ["N", 0.1667, 0.6667, 0.1286], ["N", 0.3333, 1.0, 0.1286], ["N", 0.1667, 0.1667, 0.1286], ["N", 0.3333, 0.5, 0.1286], ["N", 0.5, 0.8333, 0.1286], ["N", 0.5, 0.3333, 0.1286], ["N", 0.6667, 0.6667, 0.1286], ["N", 0.8333, 1.0, 0.1286], ["N", 0.6667, 0.1667, 0.1286], ["N", 0.8333, 0.5, 0.1286], ["N", 0.0, 0.8333, 0.1286], ["N", 1.0, 0.3333, 0.1286], ["Ga", 0.1667, 0.6667, 0.1718], ["Ga", 0.3333, 1.0, 0.1718], ["Ga", 0.1667, 0.1667, 0.1718], ["Ga", 0.3333, 0.5, 0.1718], ["Ga", 0.5, 0.8333, 0.1718], ["Ga", 0.5, 0.3333, 0.1718], ["Ga", 0.6667, 0.6667, 0.1718], ["Ga", 0.8333, 1.0, 0.1718], ["Ga", 0.6667, 0.1667, 0.1718], ["Ga", 0.8333, 0.5, 0.1718], ["Ga", 0.0, 0.8333, 0.1718], ["Ga", 1.0, 0.3333, 0.1718], ["N", 0.0, 0.5, 0.1859], ["N", 0.1667, 0.8333, 0.1859], ["N", 0.0, 0.0, 0.1859], ["N", 0.1667, 0.3333, 0.1859], ["N", 0.3333, 0.6667, 0.1859], ["N", 0.3333, 0.1667, 0.1859], ["N", 0.5, 0.5, 0.1859], ["N", 0.6667, 0.8333, 0.1859], ["N", 0.5, 0.0, 0.1859], ["N", 0.6667, 0.3333, 0.1859], ["N", 0.8333, 0.6667, 0.1859], ["N", 0.8333, 0.1667, 0.1859], ["Ga", 0.0, 0.5, 0.229], ["Ga", 0.1667, 0.8333, 0.229], ["Ga", 0.0, 0.0, 0.229], ["Ga", 0.1667, 0.3333, 0.229], ["Ga", 0.3333, 0.6667, 0.229], ["Ga", 0.3333, 0.1667, 0.229], ["Ga", 0.5, 0.5, 0.229], ["Ga", 0.6667, 0.8333, 0.229], ["Ga", 0.5, 0.0, 0.229], ["Ga", 0.6667, 0.3333, 0.229], ["Ga", 0.8333, 0.6667, 0.229], ["Ga", 0.8333, 0.1667, 0.229], ["N", 0.1667, 0.6667, 0.2431], ["N", 0.3333, 1.0, 0.2431], ["N", 0.1667, 0.1667, 0.2431], ["N", 0.3333, 0.5, 0.2431], ["N", 0.5, 0.8333, 0.2431], ["N", 0.5, 0.3333, 0.2431], ["N", 0.6667, 0.6667, 0.2431], ["N", 0.8333, 1.0, 0.2431], ["N", 0.6667, 0.1667, 0.2431], ["N", 0.8333, 0.5, 0.2431], ["N", 0.0, 0.8333, 0.2431], ["N", 1.0, 0.3333, 0.2431], ["H", 0.3333, 1.0, 0.2656], ["H", 0.1667, 0.1667, 0.2656], ["H", 0.3333, 0.5, 0.2656], ["H", 0.5, 0.8333, 0.2656], ["H", 0.6667, 0.6667, 0.2656], ["H", 0.6667, 0.1667, 0.2656], ["H", 0.8333, 0.5, 0.2656], ["H", 0.0, 0.8333, 0.2656], ["H", 1.0, 0.3333, 0.2656], ["O", 0.4846, 0.0061, 0.9601], ["Zr", 0.5071, 0.335, 0.6781], ["O", 0.583, 0.0431, 0.7321], ["Si", 0.3473, 0.7864, 0.8835], ["O", 0.9216, 0.3042, 0.7663], ["O", 0.5312, 0.4248, 0.7164], ["O", 0.3045, 0.8807, 0.72], ["O", 0.4159, 0.8275, 0.7638], ["O", 0.4908, 0.961, 0.6592], ["O", 0.5843, 0.39, 0.8976], ["O", 0.0015, 0.4961, 0.6606], ["O", 0.9921, 0.9837, 0.9602], ["O", 0.9203, 0.3634, 0.8882], ["O", 0.0506, 0.0121, 0.8966], ["Zr", 0.6698, 0.052, 0.9303], ["O", 0.1463, 0.3288, 0.9606], ["O", 0.0137, 0.3364, 0.7063], ["Zr", 0.1835, 0.5324, 0.6846], ["N", 0.5691, 0.7949, 0.8236], ["Si", 0.9387, 0.5083, 0.8733], ["O", 0.8364, 0.557, 0.8895], ["O", 0.2334, 0.1173, 0.8009], ["O", 0.4107, 0.015, 0.8093], ["O", 0.2112, 0.8323, 0.9602], ["O", 0.0384, 0.3829, 0.8237], ["Zr", 0.5991, 0.7656, 0.87], ["Zr", 0.1825, 0.2706, 0.8108], ["O", 0.7096, 0.7366, 0.7162], ["N", 0.8707, 0.4947, 0.838], ["Zr", 0.8273, 0.901, 0.8125], ["O", 0.3519, 0.6832, 0.6583], ["O", 0.3285, 0.1694, 0.658], ["Si", 0.5622, 0.1808, 0.7288], ["O", 0.5081, 0.4879, 0.9587], ["O", 0.7686, 0.1792, 0.8405], ["O", 0.6978, 0.9003, 0.9552], ["Zr", 0.8387, 0.3292, 0.6833], ["O", 0.1941, 0.5711, 0.7794], ["O", 0.5171, 0.8715, 0.8945], ["Zr", 0.3121, 0.4392, 0.8759], ["O", 0.7348, 0.6854, 0.8001], ["O", 0.4718, 0.1953, 0.7551], ["O", 0.5377, 0.251, 0.8475], ["O", 0.9839, 0.8446, 0.8222], ["O", 0.848, 0.7179, 0.6602], ["O", 0.1802, 0.8581, 0.6583], ["Zr", 0.4957, 0.2311, 0.799], ["Zr", 0.1587, 0.7248, 0.759], ["Si", 0.3364, 0.9953, 0.9481], ["O", 0.6505, 0.1583, 0.7901], ["O", 0.002, 0.0229, 0.6613], ["Si", 0.4993, 0.8268, 0.6699], ["O", 0.4247, 0.3713, 0.8045], ["O", 0.7154, 0.3024, 0.7184], ["O", 0.2105, 0.154, 0.7112], ["O", 0.8159, 0.2106, 0.9596], ["O", 0.7995, 0.647, 0.956], ["O", 0.4816, 0.6, 0.7636], ["Zr", 0.8781, 0.8446, 0.693], ["O", 0.1358, 0.5988, 0.722], ["Zr", 0.5183, 0.5891, 0.8056], ["N", 0.1314, 0.2469, 0.7631], ["Zr", 0.3303, 0.4895, 0.9422], ["Zr", 0.8878, 0.9428, 0.9243], ["O", 0.0598, 0.8912, 0.7141], ["Zr", 0.074, 0.1899, 0.6893], ["O", 0.1644, 0.356, 0.659], ["O", 0.3338, 0.0046, 0.9134], ["N", 0.8597, 0.1071, 0.9089], ["O", 0.2908, 0.4831, 0.7138], ["O", 0.4743, 0.5629, 0.9062], ["O", 0.959, 0.1154, 0.8125], ["Zr", 0.4581, 0.1768, 0.8889], ["Zr", 0.1841, 0.5835, 0.8293], ["N", 0.3322, 0.6605, 0.9593], ["Zr", 0.1271, 0.4232, 0.7489], ["Si", 0.1776, 0.1305, 0.8783], ["Zr", 0.6721, 0.4534, 0.8555], ["O", 0.7375, 0.7577, 0.9031], ["O", 0.5799, 0.5737, 0.8521], ["Zr", 0.9953, 0.3413, 0.9299], ["O", 0.4601, 0.1442, 0.7002], ["N", 0.0401, 0.5327, 0.9528], ["Zr", 0.8285, 0.317, 0.8076], ["O", 0.8334, 0.1816, 0.6598], ["O", 0.9533, 0.6211, 0.7647], ["O", 0.7267, 0.9627, 0.7796], ["O", 0.3583, 0.6555, 0.8668], ["O", 0.1023, 0.6031, 0.867], ["N", 0.137, 0.2341, 0.8574], ["O", 0.958, 0.9608, 0.7685], ["Zr", 0.6629, 0.5685, 0.9236], ["O", 0.1294, 0.7197, 0.8095], ["O", 0.2431, 0.7334, 0.9116], ["Zr", 0.8982, 0.1073, 0.7584], ["Zr", 0.1529, 0.0569, 0.7554], ["Zr", 0.5133, 0.5886, 0.7221], ["Zr", 0.8963, 0.6444, 0.804], ["Zr", 0.5487, 0.9461, 0.7982], ["O", 0.4833, 0.7967, 0.7063], ["Zr", 0.2478, 0.9926, 0.6897], ["O", 0.306, 0.4852, 0.8269], ["O", 0.2554, 0.0629, 0.8595], ["O", 0.6147, 0.164, 0.9069], ["Zr", 0.9107, 0.163, 0.8626], ["O", 0.313, 0.8564, 0.856], ["O", 0.315, 0.2551, 0.8962], ["Si", 0.448, 0.8883, 0.7304], ["O", 0.909, 0.0535, 0.7151], ["O", 0.6378, 0.8264, 0.6589], ["N", 0.1874, 0.4296, 0.9076], ["O", 0.7974, 0.9388, 0.8564], ["Si", 0.1993, 0.6785, 0.9451], ["O", 0.1909, 0.9108, 0.7722], ["O", 0.6926, 0.4106, 0.8014], ["Zr", 0.211, 0.9287, 0.8238], ["O", 0.6833, 0.348, 0.6586], ["O", 0.3191, 0.1184, 0.9623], ["O", 0.4934, 0.4878, 0.6588]]}, "structure_after_r2scan": {"lattice_angstrom": [[9.567, 5.524, 0.0], [-9.567, 5.524, 0.0], [0.0, 0.0, 45.361]], "sites_fractional": [["Ga", 0.9986, 0.5007, 0.6187], ["Ga", 0.1663, 0.8359, 0.6187], ["Ga", 0.9996, 0.0011, 0.62], ["Ga", 0.1654, 0.3354, 0.6186], ["Ga", 0.3336, 0.6675, 0.6157], ["Ga", 0.3298, 0.1648, 0.6175], ["Ga", 0.499, 0.5017, 0.6193], ["Ga", 0.6654, 0.8315, 0.6184], ["Ga", 0.4981, 0.9977, 0.6189], ["Ga", 0.6684, 0.3356, 0.617], ["Ga", 0.8345, 0.6731, 0.6211], ["Ga", 0.8318, 0.1657, 0.6189], ["N", 0.1653, 0.6671, 0.6048], ["N", 0.3348, 0.0006, 0.6041], ["N", 0.1639, 0.168, 0.6047], ["N", 0.3322, 0.5, 0.6042], ["N", 0.5003, 0.8335, 0.6033], ["N", 0.4993, 0.3335, 0.6045], ["N", 0.6661, 0.6664, 0.6048], ["N", 0.8322, 0.9994, 0.6053], ["N", 0.6647, 0.1654, 0.6048], ["N", 0.835, 0.5059, 0.6052], ["N", 0.0005, 0.837, 0.6047], ["N", 0.9977, 0.3338, 0.6044], ["Ga", 0.166, 0.6668, 0.5614], ["Ga", 0.3339, 0.0, 0.5614], ["Ga", 0.1657, 0.1665, 0.5616], ["Ga", 0.3334, 0.4994, 0.5612], ["Ga", 0.5007, 0.8339, 0.5608], ["Ga", 0.4998, 0.3335, 0.5615], ["Ga", 0.6669, 0.6665, 0.5618], ["Ga", 0.8335, 0.9999, 0.5619], ["Ga", 0.6662, 0.166, 0.5616], ["Ga", 0.8341, 0.5019, 0.5618], ["Ga", 0.9997, 0.8339, 0.5619], ["Ga", 0.9997, 0.3334, 0.5615], ["N", 0.0, 0.5, 0.5472], ["N", 0.1667, 0.8333, 0.5472], ["N", 0.0, 0.0, 0.5472], ["N", 0.1667, 0.3333, 0.5472], ["N", 0.3333, 0.6667, 0.5472], ["N", 0.3333, 0.1667, 0.5472], ["N", 0.5, 0.5, 0.5472], ["N", 0.6667, 0.8333, 0.5472], ["N", 0.5, 0.0, 0.5472], ["N", 0.6667, 0.3333, 0.5472], ["N", 0.8333, 0.6667, 0.5472], ["N", 0.8333, 0.1667, 0.5472], ["Ga", 0.0, 0.5, 0.504], ["Ga", 0.1667, 0.8333, 0.504], ["Ga", 0.0, 0.0, 0.504], ["Ga", 0.1667, 0.3333, 0.504], ["Ga", 0.3333, 0.6667, 0.504], ["Ga", 0.3333, 0.1667, 0.504], ["Ga", 0.5, 0.5, 0.504], ["Ga", 0.6667, 0.8333, 0.504], ["Ga", 0.5, 0.0, 0.504], ["Ga", 0.6667, 0.3333, 0.504], ["Ga", 0.8333, 0.6667, 0.504], ["Ga", 0.8333, 0.1667, 0.504], ["N", 0.1667, 0.6667, 0.4899], ["N", 0.3333, 1.0, 0.4899], ["N", 0.1667, 0.1667, 0.4899], ["N", 0.3333, 0.5, 0.4899], ["N", 0.5, 0.8333, 0.4899], ["N", 0.5, 0.3333, 0.4899], ["N", 0.6667, 0.6667, 0.4899], ["N", 0.8333, 1.0, 0.4899], ["N", 0.6667, 0.1667, 0.4899], ["N", 0.8333, 0.5, 0.4899], ["N", 0.0, 0.8333, 0.4899], ["N", 1.0, 0.3333, 0.4899], ["Ga", 0.1667, 0.6667, 0.4468], ["Ga", 0.3333, 1.0, 0.4468], ["Ga", 0.1667, 0.1667, 0.4468], ["Ga", 0.3333, 0.5, 0.4468], ["Ga", 0.5, 0.8333, 0.4468], ["Ga", 0.5, 0.3333, 0.4468], ["Ga", 0.6667, 0.6667, 0.4468], ["Ga", 0.8333, 1.0, 0.4468], ["Ga", 0.6667, 0.1667, 0.4468], ["Ga", 0.8333, 0.5, 0.4468], ["Ga", 0.0, 0.8333, 0.4468], ["Ga", 1.0, 0.3333, 0.4468], ["N", 0.0, 0.5, 0.4327], ["N", 0.1667, 0.8333, 0.4327], ["N", 0.0, 0.0, 0.4327], ["N", 0.1667, 0.3333, 0.4327], ["N", 0.3333, 0.6667, 0.4327], ["N", 0.3333, 0.1667, 0.4327], ["N", 0.5, 0.5, 0.4327], ["N", 0.6667, 0.8333, 0.4327], ["N", 0.5, 0.0, 0.4327], ["N", 0.6667, 0.3333, 0.4327], ["N", 0.8333, 0.6667, 0.4327], ["N", 0.8333, 0.1667, 0.4327], ["Ga", 0.0, 0.5, 0.3895], ["Ga", 0.1667, 0.8333, 0.3895], ["Ga", 0.0, 0.0, 0.3895], ["Ga", 0.1667, 0.3333, 0.3895], ["Ga", 0.3333, 0.6667, 0.3895], ["Ga", 0.3333, 0.1667, 0.3895], ["Ga", 0.5, 0.5, 0.3895], ["Ga", 0.6667, 0.8333, 0.3895], ["Ga", 0.5, 0.0, 0.3895], ["Ga", 0.6667, 0.3333, 0.3895], ["Ga", 0.8333, 0.6667, 0.3895], ["Ga", 0.8333, 0.1667, 0.3895], ["N", 0.1667, 0.6667, 0.3754], ["N", 0.3333, 1.0, 0.3754], ["N", 0.1667, 0.1667, 0.3754], ["N", 0.3333, 0.5, 0.3754], ["N", 0.5, 0.8333, 0.3754], ["N", 0.5, 0.3333, 0.3754], ["N", 0.6667, 0.6667, 0.3754], ["N", 0.8333, 1.0, 0.3754], ["N", 0.6667, 0.1667, 0.3754], ["N", 0.8333, 0.5, 0.3754], ["N", 0.0, 0.8333, 0.3754], ["N", 1.0, 0.3333, 0.3754], ["H", 0.3333, 1.0, 0.3529], ["H", 0.1667, 0.1667, 0.3529], ["H", 0.3333, 0.5, 0.3529], ["H", 0.5, 0.8333, 0.3529], ["H", 0.6667, 0.6667, 0.3529], ["H", 0.6667, 0.1667, 0.3529], ["H", 0.8333, 0.5, 0.3529], ["H", 0.0, 0.8333, 0.3529], ["H", 1.0, 0.3333, 0.3529], ["Ga", 0.0073, 0.5037, 0.9958], ["Ga", 0.1671, 0.8293, 0.0027], ["Ga", 0.0016, 0.9999, 0.9995], ["Ga", 0.1622, 0.3294, 0.0014], ["Ga", 0.3374, 0.6656, 0.0002], ["Ga", 0.3306, 0.1608, 0.0011], ["Ga", 0.5064, 0.5011, 0.9995], ["Ga", 0.6726, 0.8429, 0.9957], ["Ga", 0.4969, 0.9959, 0.0017], ["Ga", 0.6692, 0.3322, 0.0063], ["Ga", 0.8311, 0.667, 0.9956], ["Ga", 0.8343, 0.1706, 0.999], ["N", 0.1686, 0.6644, 0.015], ["N", 0.3324, 0.9962, 0.0161], ["N", 0.1674, 0.165, 0.0146], ["N", 0.3367, 0.4964, 0.014], ["N", 0.505, 0.8339, 0.0138], ["N", 0.5004, 0.331, 0.0139], ["N", 0.6694, 0.6728, 0.0122], ["N", 0.8362, 0.005, 0.0134], ["N", 0.6645, 0.1634, 0.0147], ["N", 0.8366, 0.5022, 0.012], ["N", 0.9982, 0.8284, 0.013], ["N", 0.998, 0.3362, 0.0141], ["Ga", 0.1668, 0.6656, 0.0573], ["Ga", 0.3331, 0.9992, 0.0582], ["Ga", 0.166, 0.1662, 0.0573], ["Ga", 0.3338, 0.4996, 0.0569], ["Ga", 0.5013, 0.8327, 0.0567], ["Ga", 0.4986, 0.3333, 0.0577], ["Ga", 0.6677, 0.6689, 0.0558], ["Ga", 0.8332, 0.0003, 0.0563], ["Ga", 0.6668, 0.1649, 0.058], ["Ga", 0.8368, 0.5032, 0.0565], ["Ga", 0.999, 0.8324, 0.0565], ["Ga", 0.9994, 0.3342, 0.0567], ["N", 0.0, 0.5, 0.0714], ["N", 0.1667, 0.8333, 0.0714], ["N", 0.0, 0.0, 0.0714], ["N", 0.1667, 0.3333, 0.0714], ["N", 0.3333, 0.6667, 0.0714], ["N", 0.3333, 0.1667, 0.0714], ["N", 0.5, 0.5, 0.0714], ["N", 0.6667, 0.8333, 0.0714], ["N", 0.5, 0.0, 0.0714], ["N", 0.6667, 0.3333, 0.0714], ["N", 0.8333, 0.6667, 0.0714], ["N", 0.8333, 0.1667, 0.0714], ["Ga", 0.0, 0.5, 0.1145], ["Ga", 0.1667, 0.8333, 0.1145], ["Ga", 0.0, 0.0, 0.1145], ["Ga", 0.1667, 0.3333, 0.1145], ["Ga", 0.3333, 0.6667, 0.1145], ["Ga", 0.3333, 0.1667, 0.1145], ["Ga", 0.5, 0.5, 0.1145], ["Ga", 0.6667, 0.8333, 0.1145], ["Ga", 0.5, 0.0, 0.1145], ["Ga", 0.6667, 0.3333, 0.1145], ["Ga", 0.8333, 0.6667, 0.1145], ["Ga", 0.8333, 0.1667, 0.1145], ["N", 0.1667, 0.6667, 0.1286], ["N", 0.3333, 1.0, 0.1286], ["N", 0.1667, 0.1667, 0.1286], ["N", 0.3333, 0.5, 0.1286], ["N", 0.5, 0.8333, 0.1286], ["N", 0.5, 0.3333, 0.1286], ["N", 0.6667, 0.6667, 0.1286], ["N", 0.8333, 1.0, 0.1286], ["N", 0.6667, 0.1667, 0.1286], ["N", 0.8333, 0.5, 0.1286], ["N", 0.0, 0.8333, 0.1286], ["N", 1.0, 0.3333, 0.1286], ["Ga", 0.1667, 0.6667, 0.1718], ["Ga", 0.3333, 1.0, 0.1718], ["Ga", 0.1667, 0.1667, 0.1718], ["Ga", 0.3333, 0.5, 0.1718], ["Ga", 0.5, 0.8333, 0.1718], ["Ga", 0.5, 0.3333, 0.1718], ["Ga", 0.6667, 0.6667, 0.1718], ["Ga", 0.8333, 1.0, 0.1718], ["Ga", 0.6667, 0.1667, 0.1718], ["Ga", 0.8333, 0.5, 0.1718], ["Ga", 0.0, 0.8333, 0.1718], ["Ga", 1.0, 0.3333, 0.1718], ["N", 0.0, 0.5, 0.1859], ["N", 0.1667, 0.8333, 0.1859], ["N", 0.0, 0.0, 0.1859], ["N", 0.1667, 0.3333, 0.1859], ["N", 0.3333, 0.6667, 0.1859], ["N", 0.3333, 0.1667, 0.1859], ["N", 0.5, 0.5, 0.1859], ["N", 0.6667, 0.8333, 0.1859], ["N", 0.5, 0.0, 0.1859], ["N", 0.6667, 0.3333, 0.1859], ["N", 0.8333, 0.6667, 0.1859], ["N", 0.8333, 0.1667, 0.1859], ["Ga", 0.0, 0.5, 0.229], ["Ga", 0.1667, 0.8333, 0.229], ["Ga", 0.0, 0.0, 0.229], ["Ga", 0.1667, 0.3333, 0.229], ["Ga", 0.3333, 0.6667, 0.229], ["Ga", 0.3333, 0.1667, 0.229], ["Ga", 0.5, 0.5, 0.229], ["Ga", 0.6667, 0.8333, 0.229], ["Ga", 0.5, 0.0, 0.229], ["Ga", 0.6667, 0.3333, 0.229], ["Ga", 0.8333, 0.6667, 0.229], ["Ga", 0.8333, 0.1667, 0.229], ["N", 0.1667, 0.6667, 0.2431], ["N", 0.3333, 1.0, 0.2431], ["N", 0.1667, 0.1667, 0.2431], ["N", 0.3333, 0.5, 0.2431], ["N", 0.5, 0.8333, 0.2431], ["N", 0.5, 0.3333, 0.2431], ["N", 0.6667, 0.6667, 0.2431], ["N", 0.8333, 1.0, 0.2431], ["N", 0.6667, 0.1667, 0.2431], ["N", 0.8333, 0.5, 0.2431], ["N", 0.0, 0.8333, 0.2431], ["N", 1.0, 0.3333, 0.2431], ["H", 0.3333, 1.0, 0.2656], ["H", 0.1667, 0.1667, 0.2656], ["H", 0.3333, 0.5, 0.2656], ["H", 0.5, 0.8333, 0.2656], ["H", 0.6667, 0.6667, 0.2656], ["H", 0.6667, 0.1667, 0.2656], ["H", 0.8333, 0.5, 0.2656], ["H", 0.0, 0.8333, 0.2656], ["H", 1.0, 0.3333, 0.2656], ["O", 0.4812, 0.9992, 0.9605], ["Zr", 0.5019, 0.3279, 0.6783], ["O", 0.5767, 0.0342, 0.7323], ["Si", 0.3371, 0.7742, 0.8831], ["O", 0.9053, 0.2906, 0.7672], ["O", 0.5213, 0.414, 0.7166], ["O", 0.2966, 0.8739, 0.7195], ["O", 0.4026, 0.8148, 0.7629], ["O", 0.4893, 0.9568, 0.6592], ["O", 0.579, 0.3782, 0.8974], ["O", 0.9994, 0.4928, 0.6604], ["O", 0.9952, 0.9842, 0.9603], ["O", 0.9068, 0.3877, 0.8965], ["O", 0.0342, 0.9995, 0.8945], ["Zr", 0.6646, 0.0426, 0.9301], ["O", 0.1477, 0.3278, 0.9613], ["O", 0.0054, 0.3299, 0.7061], ["Zr", 0.1801, 0.5275, 0.685], ["N", 0.5514, 0.7758, 0.8235], ["Si", 0.9289, 0.5164, 0.8754], ["O", 0.8246, 0.5717, 0.8889], ["O", 0.2106, 0.1001, 0.8004], ["O", 0.3922, 0.999, 0.8074], ["O", 0.2091, 0.8283, 0.9607], ["O", 0.0348, 0.3799, 0.8231], ["Zr", 0.5839, 0.7472, 0.8702], ["Zr", 0.1691, 0.2564, 0.8102], ["O", 0.6988, 0.7268, 0.7157], ["N", 0.8568, 0.4828, 0.8403], ["Zr", 0.8087, 0.8776, 0.8099], ["O", 0.3494, 0.6783, 0.6582], ["O", 0.3243, 0.1641, 0.6581], ["Si", 0.5588, 0.1736, 0.7284], ["O", 0.5041, 0.4832, 0.9586], ["O", 0.7797, 0.1823, 0.8479], ["O", 0.6965, 0.8954, 0.956], ["Zr", 0.8351, 0.3254, 0.6827], ["O", 0.1866, 0.5611, 0.7791], ["O", 0.5065, 0.8587, 0.8942], ["Zr", 0.3017, 0.4235, 0.8753], ["O", 0.7175, 0.6615, 0.801], ["O", 0.4803, 0.1921, 0.7561], ["O", 0.5299, 0.2357, 0.8477], ["O", 0.9688, 0.8276, 0.8203], ["O", 0.8426, 0.7135, 0.6601], ["O", 0.1766, 0.8538, 0.6582], ["Zr", 0.4909, 0.2172, 0.7996], ["Zr", 0.1486, 0.7139, 0.7587], ["Si", 0.3344, 0.99, 0.9482], ["O", 0.6439, 0.1376, 0.7964], ["O", 0.9979, 0.0193, 0.6614], ["Si", 0.4962, 0.8218, 0.67], ["O", 0.4148, 0.3529, 0.8057], ["O", 0.7106, 0.2953, 0.7176], ["O", 0.2014, 0.1444, 0.7114], ["O", 0.8121, 0.2038, 0.9597], ["O", 0.7972, 0.6496, 0.9557], ["O", 0.4721, 0.586, 0.7635], ["Zr", 0.8673, 0.8384, 0.6929], ["O", 0.1264, 0.5894, 0.7219], ["Zr", 0.4998, 0.5696, 0.8056], ["N", 0.1132, 0.2325, 0.763], ["Zr", 0.327, 0.4838, 0.9416], ["Zr", 0.8815, 0.9322, 0.9256], ["O", 0.0484, 0.8825, 0.7139], ["Zr", 0.067, 0.1842, 0.6899], ["O", 0.1591, 0.3498, 0.6593], ["O", 0.3251, 0.993, 0.9135], ["N", 0.8511, 0.0937, 0.9089], ["O", 0.2806, 0.4724, 0.7141], ["O", 0.4673, 0.5492, 0.9054], ["O", 0.9381, 0.0993, 0.8123], ["Zr", 0.4517, 0.1654, 0.8889], ["Zr", 0.1787, 0.5778, 0.8297], ["N", 0.3297, 0.6553, 0.9591], ["Zr", 0.1068, 0.4097, 0.7496], ["Si", 0.1704, 0.1153, 0.8775], ["Zr", 0.6577, 0.4412, 0.8551], ["O", 0.7237, 0.7527, 0.9042], ["O", 0.5602, 0.5568, 0.8524], ["Zr", 0.9893, 0.3404, 0.9303], ["O", 0.4527, 0.1372, 0.7006], ["N", 0.0388, 0.5307, 0.9544], ["Zr", 0.8229, 0.3015, 0.8124], ["O", 0.8303, 0.1776, 0.6595], ["O", 0.943, 0.6076, 0.7641], ["O", 0.7062, 0.9424, 0.7789], ["O", 0.345, 0.6396, 0.8674], ["O", 0.0911, 0.6003, 0.8667], ["N", 0.1301, 0.2184, 0.8566], ["O", 0.9349, 0.9422, 0.7682], ["Zr", 0.6629, 0.5638, 0.9224], ["O", 0.1157, 0.7058, 0.809], ["O", 0.2352, 0.7239, 0.9117], ["Zr", 0.8783, 0.0945, 0.759], ["Zr", 0.1295, 0.0402, 0.7549], ["Zr", 0.5024, 0.5773, 0.722], ["Zr", 0.8818, 0.624, 0.8034], ["Zr", 0.5297, 0.9249, 0.7988], ["O", 0.4762, 0.7895, 0.7062], ["Zr", 0.2394, 0.9861, 0.69], ["O", 0.2945, 0.4702, 0.8268], ["O", 0.2454, 0.0446, 0.8593], ["O", 0.6047, 0.1539, 0.9087], ["Zr", 0.9027, 0.1198, 0.8623], ["O", 0.3073, 0.8416, 0.8545], ["O", 0.3057, 0.2385, 0.8959], ["Si", 0.4391, 0.8803, 0.7302], ["O", 0.9013, 0.0462, 0.7156], ["O", 0.6359, 0.8229, 0.6592], ["N", 0.179, 0.4169, 0.9073], ["O", 0.7833, 0.9091, 0.8547], ["Si", 0.196, 0.6739, 0.9455], ["O", 0.1744, 0.8982, 0.7712], ["O", 0.6883, 0.3957, 0.8018], ["Zr", 0.1945, 0.9147, 0.8224], ["O", 0.6782, 0.3424, 0.6583], ["O", 0.3201, 0.1152, 0.9624], ["O", 0.4896, 0.4823, 0.6592]]}, "definitions": "The barrier for holes is the channel's valence edge less the insulator's, and that for electrons is the insulator's conduction edge less the channel's. By our own rule, the glass's valence edge passes over one filled level for every 20 anions, which in oxides usually puts it 0.2 to 0.7 eV under the highest, and with nitrogen can put it further. Its conduction edge passes over up to as many empty levels that are spread over fewer than ten atoms.", "notes_on_the_results": {"known_limit": "Against 12 measured cases on GaN and SiC, ten of this method's conduction edges were within about 0.8 eV, as often high as low. MgO's was about 3 eV too low, and that of an oxide of Al and Ti 1.5 eV too high. So a change in the barrier for electrons between insulators was no better than predicting none. "}, "run_times": ["r²SCAN and HSE06 on the channel's crystal (4 atoms): 11 s on 16 vCPUs (Intel Xeon).", "melt, quench and vibrations of the glass with PET-MAD, 6 runs (102 atoms): 1,343 to 1,429 s each on 4 vCPUs (AMD EPYC).", "r²SCAN relaxation of the glass in the DFT code, 6 runs (102 atoms): 193 to 798 s each on 16 vCPUs (AMD EPYC, Intel Xeon).", "levels of the glass in the DFT code, once with HSE06 and twice with dielectric-dependent PBE0, 6 runs (102 atoms): 221 to 523 s each on 16 vCPUs (AMD EPYC, Intel Xeon).", "melt and quench of the insulator on the channel with PET-MAD, 10 runs (287 atoms): 958 to 1,944 s each on 16 vCPUs (AMD EPYC).", "r²SCAN relaxation of the stack in the DFT code, 10 runs (377 atoms): 375 to 683 s each on 16 vCPUs (AMD EPYC)."]}